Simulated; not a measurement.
{"formula": "SrPt2Al2", "space_group": "I4/mmm", "property": "relaxed structure and formation energy", "method": {"name": "r²SCAN", "program": "our DFT code", "known_error": "On alloys and other crystals with few anions or none in our tests, it missed measured formation enthalpies by 0.05 eV per atom and volumes by 1.5% on average. Its competing phases and elements may have used one too. Put on one zero, their energies agreed within 0.13 meV per atom in nine of ten, but about one magnetic run in fifty ended in another state."}, "notes": ["A learned potential took the relaxation's first steps, and DFT finished it. No distortion of lower symmetry was looked for, except any that an order of spins or orbitals brings, so the crystal may be unstable against one.", "The values with spin–orbit coupling rest on a further run, with no atom moved. All the others leave it out. In our tests on six compounds, our DFT code and VASP differed by 0.01 eV per atom on average in the coupling's effect on the formation energy.", "The hull is built from a list of measured and predicted phases of these elements, in the same method. Most of those were relaxed by a learned potential and then loosely by DFT, which in a few left the potential's cell as it was.", "In our tests the cohesive energies of 22 transition metals missed by 0.4 eV per atom on average, and a compound carries its elements' errors in proportion.", "The states at the Fermi level are averaged over about 0.1 eV.", "The formation energy is relative to fcc Sr (ferromagnetic in r²SCAN, unlike the real metal; the moments lower that metal by about 8 meV per Sr atom), fcc Pt and fcc Al.", "Our list of phases has no other structure of this formula, so none was compared."], "structure": {"cell": {"a": 4.183, "c": 11.329}, "sites": [["Sr", "2a", 0, 0, 0], ["Pt", "4e", 0, 0, 0.3743], ["Al", "4d", 0, 0.5, 0.25]], "relaxed_in": "r²SCAN", "before_relaxation": {"source": "a calculated one from the Open Quantum Materials Database", "space_group": "I4/mmm", "cell": {"a": 4.214, "c": 11.35}, "sites": [["Sr", "2a", 0, 0, 0], ["Pt", "4e", 0, 0, 0.3745], ["Al", "4d", 0, 0.5, 0.25]]}}, "values": {"formation_energy_eV_per_atom": -1.071, "energy_above_hull_meV_per_atom": 0, "cohesive_energy_eV_per_atom": 5.14, "band_gap_eV": 0.0, "states_at_fermi_level_per_eV_per_atom": 0.41, "unenhanced_sommerfeld_coefficient_mJ_per_K2_per_mol_of_atoms": 0.97, "density_g_per_cm3": 8.91, "volume_Å3_per_atom": 19.82, "magnetic_order": "none", "formation_energy_with_spin_orbit_eV_per_atom": -1.05, "band_gap_with_spin_orbit_eV": 0.0, "states_at_fermi_level_with_spin_orbit_per_eV_per_atom": 0.42, "dimensions_of_bonding": 3, "is_polar": false, "nearest_neighbours_Å": {"Pt–Al": 2.52, "Sr–Pt": 3.28}, "neighbours": {"Sr": "8 Pt at 3.28 Å and 8 Al at 3.52 Å", "Pt": "4 Al at 2.52 Å, 1 Pt at 2.85 Å and 4 Sr at 3.28 Å", "Al": "4 Pt at 2.52 Å, 4 Al at 2.96 Å and 4 Sr at 3.52 Å [distorted cuboctahedron]"}, "lowest_mixture_of_other_formulas": [{"formula": "Sr4Pt9Al13", "space_group": "P-6m2", "share_of_atoms": 0.538, "formation_energy_eV_per_atom": -1.025, "structure_is_by_analogy": true}, {"formula": "SrPt3Al2", "space_group": "P6/mmm", "share_of_atoms": 0.29, "formation_energy_eV_per_atom": -1.106}, {"formula": "Sr2Pt2Al", "space_group": "C2/c", "share_of_atoms": 0.172, "formation_energy_eV_per_atom": -0.971, "structure_is_by_analogy": true}], "energy_above_that_mixture_meV_per_atom": -32}, "notes_on_the_results": {"notes": ["The relaxed crystal is itself among the listed phases, one from OQMD.", "No lower state came from starting with parallel spins."]}, "run_times": {"relaxation_and_ground_state": ["The learned potential PET-MAD, first guess at the structure, which DFT may not use (5 atoms): 16 s on 4 vCPUs (AMD EPYC).", "Our DFT code, r²SCAN single point, 5 runs (5 atoms): from 3 s (400 k-points, light settings) to 9 s (864 k-points) on 4 vCPUs, summing to 27 s.", "Our DFT code, r²SCAN relaxation (5 atoms, 400 k-points, 4 steps): 12 s on 4 vCPUs (Intel Xeon Platinum 8175M).", "Our DFT code, r²SCAN single point with band energies (5 atoms, 512 k-points, bands at 187 k-points): 11 s on 4 vCPUs (Intel Xeon 6975P-C).", "Our DFT code, r²SCAN single point with density of states (5 atoms, 243 k-points, 1,944-point k-mesh for the density of states): 6 s on 4 vCPUs (AMD EPYC 9R45).", "Our DFT code, r²SCAN+SOC single point with density of states (5 atoms, 243 k-points, 1,944-point k-mesh for the density of states): 19 s on 4 vCPUs (AMD EPYC 9R45).", "Together these used 6.1 vCPU-minutes."]}}